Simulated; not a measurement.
{"formula": "CsLiBeCl4", "space_group": "P2_1/m", "property": "effective masses", "method": {"name": "r²SCAN+rVV10 without spin–orbit coupling or phonons, as the bare bands' conductivity masses, averaged over each edge's carriers at 300 K", "program": "The DFT code and BoltzTraP2 26.3.1", "known_error": "In our tests against HSE06 with spin–orbit coupling, r²SCAN's mean masses were 8% off for the electrons of 12 semiconductors and 13% off for the holes of nine, which were mostly too light."}, "notes": ["A carrier's mass is the harmonic mean over directions.", "The distance to the next band is the least at one k-point, among the states within 0.1 eV of the edge.", "Values are capped at 50 mₑ. A heavier mass is only rough, and the interpolation's noise can make it far too light.", "Coordinates of k are in the reciprocal axes of the conventional cell.", "The remaining notes are on the crystal's structure and ground state.", "The gap of a halide in r²SCAN+rVV10 is typically 25 to 35% too narrow, by our tests."], "structure": {"cell": {"a": 5.661, "b": 6.898, "c": 9.062, "beta": 106.63}, "sites": [["Cs", "2e", 0.2375, 0.25, 0.382], ["Li", "2e", 0.6246, 0.25, 0.9971], ["Be", "2e", 0.1302, 0.25, 0.7959], ["Cl", "2e", 0.0371, 0.25, 0.992], ["Cl", "2e", 0.842, 0.25, 0.6076], ["Cl", "4f", 0.355, 0.014, 0.7967]], "relaxed_in": "r²SCAN+rVV10", "starting_structure": "a calculated one from the Alexandria database"}, "values": {"electron_mass_mₑ": 0.42, "electron_masses_by_direction_mₑ": {"along b": 0.41, "at 19° from [101]": 0.42, "at 8° from [10−1]": 0.44}, "electron_density_of_states_mass_mₑ": 0.42, "effective_density_of_conduction_states_at_300_K_per_cm3": 6.7e+18, "conduction_bottom_at": "Γ", "distance_to_the_next_conduction_band_eV": 0.42, "hole_mass_mₑ": 2.0, "hole_masses_by_direction_mₑ": {"along b": 0.7, "along a": 15, "normal to the ab plane": "over 50"}, "hole_density_of_states_mass_mₑ": 4.9, "effective_density_of_valence_states_at_300_K_per_cm3": 2.8e+20, "valence_top_at": "zone-boundary point k = (0, 0, 0.5)", "distance_to_the_next_valence_band_eV": 0.59}, "ground_state": {"method": "r²SCAN+rVV10", "program": "dft", "energy_above_hull_meV_per_atom": 18, "magnetic_order": "none"}, "notes_on_the_results": {"notes": ["The valence band comes within 0.02 eV of its top at Γ too.", "Holes, whose edge lies at the zone-boundary point k = (0, 0, 0.5): 0.70 mₑ along b, 15.2 along a and 280 normal to the ab plane, with a harmonic mean of 2.01. Their band comes within 0.02 eV of that edge at Γ, where the gap counts as direct. Their density-of-states mass, with all bands and valleys, is 4.94 mₑ. At the edge's own wavevector, the next band lies 0.68 eV lower. Among the states within 0.1 eV of the edge, that vertical distance falls to about 0.59 eV."]}, "run_times": {"this_property": ["r²SCAN+rVV10 single point with band energies, 5 runs (14 atoms, 36 k-points): from 11 s (bands at 56 k-points) to 22 s (bands at 320 k-points) on 16 vCPUs (Intel Xeon), summing to 80 s.", "r²SCAN+rVV10 single point with band energies (14 atoms, 36 k-points, bands at 5 k-points): 14 s on 4 vCPUs (Intel Xeon).", "BoltzTraP2, band interpolation and Boltzmann transport (14 atoms, 3 bands, 508 irreducible k-points): 15 s on 4 vCPUs (AMD EPYC).", "Together these used 23 vCPU-minutes."]}}